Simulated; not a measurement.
{"property": "core-level binding energies and their shifts (XPS)", "surface": "Si(100)-(2×1), with one OH and one H on each dimer, and every OH on the same side of the row", "species": "What this step leaves on the surface.", "step": "Later ligand exchange, on Si(100)-(2×1), with one OH and one H on each dimer, and every OH on the same side of the row: first AlCl₃ monomer binds at O–H and loses Cl as HCl; and in this step the grafted group loses Cl as HCl to another O–H", "equation": "O–H* + O–AlCl₂* → (O)₂AlCl* + HCl", "notation": "A star marks what is bound to the surface. The atoms before a grafted atom count the surface's hydrogens that its ligands have taken, and it may be bonded to more.", "molecules": ["AlCl₃, aluminium trichloride", "HCl, hydrogen chloride"], "structure_from": "r²SCAN+rVV10 in our DFT code relaxed it, after a search with a learned potential. In that functional the step's energy is +1.57 eV, where a negative one is downhill. That doesn't show that the step occurs, and the product may have lower forms.", "series": ["Core levels after a step on several surfaces: first AlCl₃ monomer binds at X–H and loses Cl as HCl; and in this step the grafted group loses Cl as HCl to another X–H, changing the surface", "Core levels after a step on Si(100)-(2×1), with one OH and one H on each dimer, and every OH on the same side of the row: first MCl₃ binds at O–H and loses Cl as HCl; and in this step the grafted group loses Cl as HCl to another O–H, changing the central atom M", "Core levels after a step on Si(100)-(2×1), with one OH and one H on each dimer, and every OH on the same side of the row: first AlL₃ binds at O–H and loses L as HL; and in this step the grafted group loses L as HL to another O–H, changing the ligand L", "Core levels after a step on Si(100)-(2×1), with one OH and one H on each dimer, and every OH on the same side of the row: AlCl₃ monomer loses one Cl after another, the first as it arrives from the gas, changing the number of ligands already lost"], "slab": "The slab was cut from the bulk crystal, with 7 atomic layers and an H-capped back. The lowest 2 layers and their H are held. The best arrangements from annealing with the learned potential PET-MAD-S were at most 0.01 eV lower in DFT. Here its cell has 56 Si, 4 O, 22 H, Al and Cl in all, on 1.18 nm², which makes 0.85 of the added species per nm². The clean face is metastable, as a rearranged form of a slab of 84 atoms lies about 0.8 eV lower in r²SCAN+rVV10.", "definition": "A binding energy is the energy that takes one electron out of that atom's core shell, with the other electrons relaxed and the nuclei held, as in the main line of an X-ray photoelectron spectrum (XPS). It counts from the clean face's vacuum level, with the substrate's own lines held where they are on the clean face, as spectra are aligned in practice. A measured spectrum counts from the sample's Fermi level, and so lies several eV lower, so it's the distances between the lines here, the substrate's included, that compare with one. A shift is this line less the other, so that a positive one is a higher binding energy. Its initial-state part is the change in the depth of the shell's Kohn–Sham level without a hole, and its final-state part is the rest, which is negative where the hole is better screened. Satellites, multiplets and vibrations are left out.", "method": "Plane-wave PAW DFT in VASP 6.6.1, in r²SCAN, HSE06 and PBEsol, all on that one structure, with a cutoff of 450 eV, real-space projectors, Gaussian smearing of 0.05 eV, a shifted 2×2 mesh, and the Coulomb kernel cut off across the vacuum. The PAW files are Si_GW, O, H, Al_GW and Cl_GW. Each energy is the difference of two self-consistent total energies, with and without the hole (ΔSCF). The hole is spherical and has no spin, and the rest of the core is frozen. The runs have no spin. The electron leaves the slab. Our own classical correction turns the thin slab, with a hole in every cell, into a thick solid with one hole. It treats the hole as a charge in a layered dielectric (after Komsa and Pasquarello, Phys. Rev. Lett. 110, 095505, 2013), whose permittivity is the slab's own answer to a field in r²SCAN. With a hole the bands' fillings are held, with few or no empty bands, so VASP's warnings of too few bands and of their order are expected. The energy is minimised until a step gains under 3 meV, or for at most 16 steps (twice, if those still gain over 30), in PBEsol from the ground state's orbitals, and then in each other functional from the last one's. That aims at the state which grows out of the ground state, though where the hole pulls an empty level down, electrons can drift into it. HSE06 took one point of that mesh, plus r²SCAN's change from there to the whole mesh. Charges are Bader's, from critic2, and count the hole's own. They're only a rough guide to a shift, since a hole makes its atom's basin swell, and the border between two atoms of one element moves easily. So a species' gain of Bader electrons overstates what the hole draws from the slab, most of all where its atom is bonded to the surface. A bond here is a distance within about 0.4 Å of the sum of two covalent radii. For H that is 0.3 Å, so a line's fragment may be named without an H that bridges to the surface.", "scale": "The calculation gives only differences, so each functional is made to match one measured line of each element, which no shift depends on: Al 2p3/2 at 72.7 eV from the Fermi level in aluminium (as given by Preobrajenski et al., 2021), with HSE06 made to match r²SCAN on AlCl3 gas instead; Cl 2p3/2 at 207.39 eV in HCl gas (as given by Beach, 1985); O 1s at 539.9 eV in H2O gas (as given by Ozaki et al., 2016); Si 2p3/2 at 107.1 eV in SiH4 gas (our estimate from the 107.3 eV that Ozaki et al., 2016 give for Si 2p, which we take for the doublet's centre). ", "known_errors": "Our lab check was on bare and ended faces of Si, Ge, diamond and SiC, small organic molecules on Si and Ge, and bare III–V faces. r²SCAN missed 31 measured shifts between two lines of one element in one sample by 0.12 eV on average, or 25% of their mean size (HSE06 by 0.12 eV and PBEsol by 0.14 eV), and by 0.6 at most, and had the right sign in 24 of the 25 of 0.2 eV or more. It missed 6 distances between lines of unlike elements by 0.17 eV on average, or 0.06% (HSE06 by 0.16 eV and PBEsol by 0.24 eV), and by 0.3 at most. In a change of those from one species or surface to another it missed by 0.23 eV, or 25% of the changes' mean size. That met our own marks. It had no case like this one, with such a species on this sort of substrate, so these values' errors may be larger. The scale of Al is set in a metallic crystal, and carries over to other materials less well. On such scales r²SCAN's binding energies of gases were off from measurements by -0.1 to +0.1 eV for Sn, -1.2 to -0.3 eV for Ti, -1.1 to -0.3 eV for Cr, +0.3 to +0.4 eV for Fe and +0.2 to +0.9 eV for Co (at most 0.3%), and no other element was tested. A distance between such a line and another element's has that error too, and shifts between like compounds should be surer. On the molecules by which we chose the PAW files, r²SCAN's shifts differed on average from those of all-electron PySCF, whose whole core relaxes, by 0.15 eV for Al (6%; 6 molecules; 0.09 eV in the final-state part alone), 0.09 eV for Cl (3%; 7 molecules; 0.03 eV in the final-state part alone), 0.03 eV for O (2%; 8 molecules; 0.05 eV in the final-state part alone) and 0.18 eV for Si (7%; 6 molecules; 0.11 eV in the final-state part alone). In tests on a few insulators and semiconductors, a line moved by 0.03 eV on average and 0.16 at most with the holes twice as far apart, at the same coverage (21 holes, in PBEsol); by 0.03 eV on average and 0.10 at most with a thicker slab (9 holes, in PBEsol); by 0.01 eV on average and 0.08 at most with a finer k-mesh (15 holes, in PBEsol); by 0.03 eV on average and 0.13 at most with a cutoff of 600 eV and exact projectors (9 holes, in r²SCAN). No shift of a surface species from a free molecule was checked against measurements, and such a one also has the error of the face's vacuum level. The lines are for this coverage, and include the field of the species in the other cells. In three PBEsol tests outside metals, a quarter of the coverage moved a line by 0.14 to 0.37 eV, or 14 to 27% of the species' change to the vacuum level. A line also depends on its structure: bonds 0.02 Å shorter moved one molecule's Hf 4f by 0.22 eV.", "substrate": {"about": "Its own lines are of a hole on one atom near the clean slab's middle, which is only 6 Å under its outermost atoms, moved by their initial-state shifts to the mean of that element's atoms there.", "binding_energy_eV": {"Si 2p3/2": {"r²SCAN": 103.57, "HSE06": 103.68, "PBEsol": 103.71}}, "standard_deviation_of_those_atoms'_levels_in_r²SCAN_eV": {"Si": 0.15}, "electronic_permittivity_in_the_slab's_middle_in_r²SCAN": 11.4, "change_of_the_vacuum_level_from_the_clean_face's_in_r²SCAN_eV": 0.34}, "lines": [{"line": "Al 2p3/2", "atom": "Al1", "which_is": "Al in AlCl, bonded to Cl, and to 2 O of the surface", "atoms_like_it_with_itself": 1, "bond_lengths_ang": {"Cl": [2.07], "surface O": [1.69, 1.7]}, "height_over_the_clean_face's_outermost_heavy_atom_ang": 0.7, "binding_energy_eV": {"r²SCAN": 79.87, "HSE06": 79.9, "PBEsol": 79.61}, "shifts": [{"from": "free AlCl3's Al bonded to 3 Cl", "eV": {"r²SCAN": -2.77, "HSE06": -2.74, "PBEsol": -2.79}, "initial-state_part_in_r²SCAN_eV": -1.32, "final-state_part_in_r²SCAN_eV": -1.45}], "in_r²SCAN": {"bader_charge_without_and_with_the_hole_e": [2.42, 2.69], "species'_gain_of_bader_electrons_with_the_hole": 0.47, "correction_for_the_hole's_images_already_included_eV": 2.85}}, {"line": "Cl 2p3/2", "atom": "Cl2", "which_is": "Cl in AlCl, bonded to Al", "atoms_like_it_with_itself": 1, "bond_lengths_ang": {"Al": [2.07]}, "height_over_the_clean_face's_outermost_heavy_atom_ang": 2.5, "binding_energy_eV": {"r²SCAN": 204.76, "HSE06": 204.78, "PBEsol": 204.74}, "shifts": [{"from": "free AlCl3's Cl bonded to Al", "eV": {"r²SCAN": -1.67, "HSE06": -1.64, "PBEsol": -1.7}, "initial-state_part_in_r²SCAN_eV": -0.56, "final-state_part_in_r²SCAN_eV": -1.11}], "in_r²SCAN": {"bader_charge_without_and_with_the_hole_e": [-0.79, 0.05], "species'_gain_of_bader_electrons_with_the_hole": 0.16, "correction_for_the_hole's_images_already_included_eV": 3.24}}, {"line": "O 1s", "atom": "O3", "which_is": "surface O bonded to Si, and to Al of the species", "atoms_like_it_with_itself": 2, "bond_lengths_ang": {"Si": [1.66], "species Al": [1.69]}, "height_over_the_clean_face's_outermost_heavy_atom_ang": 0.0, "binding_energy_eV": {"r²SCAN": 535.7, "HSE06": 535.66, "PBEsol": 535.72}, "in_r²SCAN": {"bader_charge_without_and_with_the_hole_e": [-1.63, -0.93], "range_of_the_like_atoms'_initial-state_shifts_from_this_one_eV": [0.0, 0.05], "correction_for_the_hole's_images_already_included_eV": 2.66}}], "agreement_of_the_functionals": {"shifts_whose_sign_they_agree_on": 2, "shifts_whose_sign_they_disagree_on": 0, "their_mean_span": "0.05 eV, or 2% of the shifts' mean size"}, "clean_face's_top_atoms'_binding_energies_in_r²SCAN_eV": ["O bonded to H and Si, 0.0 Å deep: 536.60"], "structure": {"about": "In Å, with z along the outward normal. The atoms with lines are numbered, and the rest of the species and the slab's nearest atoms follow.", "cell_ang": [[10.872, 0.0, 0.0], [0.0, 10.872, 0.0], [0.0, 0.0, 23.0]], "atoms": ["Al1 0.00 0.00 0.00", "Cl2 -0.73 0.70 1.80", "O3 1.34 0.75 -0.72", "Si 2.02 0.58 -2.22", "O -0.75 -1.34 -0.72", "Si -0.56 -2.00 -2.23", "Si 0.34 -0.31 -3.60", "Si 3.79 -1.07 -2.22", "Si 3.00 2.44 -3.34", "H 4.14 -1.45 -0.82"]}, "run_times": ["the ground state of a slab in VASP, in PBEsol and then r²SCAN, with its answer to a field (84 atoms): 572 s on 16 vCPUs (AMD EPYC).", "the ground state of a slab in VASP, in PBEsol and then r²SCAN and then HSE06 (84 atoms): 456 s on 16 vCPUs (AMD EPYC).", "a core hole of a slab in VASP, in PBEsol and then r²SCAN, 3 runs (84 atoms): 245 to 284 s each on 16 vCPUs (AMD EPYC).", "a core hole of a slab in VASP, in PBEsol and then r²SCAN and then HSE06, 3 runs (84 atoms): 253 to 553 s each on 16 vCPUs (AMD EPYC, Intel Xeon)."]}